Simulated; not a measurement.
{"formula": "Sr6YRh(BO3)6", "space_group": "R-3", "property": "point defect", "of": {"defect": "F on O's site", "site": ["O", "18f", 0.0071, 0.2631, 0.1873]}, "method": {"name": "r²SCAN supercell at one k-point, searched from several starting structures in PBEsol, corrected for its size, and set against HSE06's band edges", "program": "VASP 6.6.1, with our DFT code for the band edges and the permittivity, and pydefect 0.10.1 for the correction"}, "notes": ["Only the nearest neighbours are listed, so longer bonds may be left out.", "The remaining notes are on the crystal's structure and ground state.", "In our tests on compounds of Rh, Ir, Pd, Pt or Au with oxygen or a halogen, the gap in r²SCAN was typically 30 to 50% narrower than HSE06's, which may itself be too wide."], "caution": "Some of these results are doubtful; see the notes after them.", "values": {"stable_charges": null, "transition_levels": null, "formation_energy_with_fermi_level_at_valence_band_top_eV": null, "formation_energy_with_fermi_level_in_mid_gap_eV": null}, "structure": {"cell": {"a": 12.231, "c": 9.116}, "sites": [["Sr", "18f", 0.0427, 0.4708, 0.3034], ["Y", "3a", 0, 0, 0], ["Rh", "3b", 0, 0, 0.5], ["B", "18f", 0.0562, 0.1928, 0.2408], ["O", "18f", 0.0071, 0.2631, 0.1873], ["O", "18f", 0.0322, 0.8726, 0.1534], ["O", "18f", 0.0419, 0.1631, 0.3895]], "relaxed_in": "r²SCAN", "starting_structure": "a calculated one from the Materials Cloud three-dimensional crystals database, as copied in the data set Massive Atomic Diversity"}, "ground_state": {"method": "r²SCAN", "program": "our DFT code", "energy_above_hull_meV_per_atom": 0, "magnetic_order": "none"}, "notes_on_the_results": {"notes": ["Charges from +1 to −1 were calculated, in a supercell of 128 atoms whose images lie 12.2 Å apart. There, at one mean-value k-point, away from Γ, VASP relaxed 13 defect structures with PBEsol, and then, with r²SCAN, the best at each charge that the defect held. A relaxation stops, often at its first step in the second functional, once it is predicted to gain under 4 meV more in the first or 8 meV in the second, and that gain is counted. One that runs out of steps may have up to 50 meV left. The size correction (after Kumagai and Oba) uses a static permittivity of 10.1 to 10.3 by axis. Of three sites it is on the one that is lowest at a charge of +1, by 0.31 and 0.57 eV in PBEsol. Its other charges were started only there, and on another site its levels may differ.", "The band edges are HSE06's, by our DFT code, 4.4 eV apart. Aligned by the mean electrostatic potential, HSE06's valence-band top lies 1.10 eV below r²SCAN's, and its conduction-band bottom 0.54 eV above r²SCAN's, whose gap is 2.75 eV with the supercell's settings. Unless it is said below, a deep level stays put while those edges move, so its depth changes by that edge's shift.", "The defect's levels aren't settled, since at a charge of 0 and −1 a run didn't finish or didn't settle.", "The study goes on without counting those runs of the defect, so none of the numbers below is settled. As the Fermi level rises through the gap, the defect's charge goes from +1 to 0, then −1. (+1/0) lies 2.91 eV above the valence-band top and 1.48 eV below the conduction-band bottom. (0/−1) lies 3.58 eV above the valence-band top and 0.81 eV below the conduction-band bottom. A missing state could only deepen the donor level.", "At a charge of +1, it has 1 B at 1.46 Å, where O had 1 B at 1.36 Å. At a charge of 0, with one unpaired electron and 85% of the atoms' spin on one Rh, it has 1 B at 1.47 Å, where O had 1 B at 1.36 Å. At a charge of −1, it has 1 B at 1.48 Å, where O had 1 B at 1.36 Å, and lies 0.5 Å off the site, and 2 O atoms have moved 0.9 to 1.2 Å off their sites.", "Formation energy, not settled: 1.60 eV with the Fermi level in mid-gap (−0.60 eV at the valence-band top and 1.50 eV at the conduction-band bottom), under the conditions of growth that favour the defect most, with chemical potentials, counted from the elements at 0 K, of −3.90 eV for F and −1.89 eV for O, in equilibrium with elemental Rh, solid Sr₃(BO₃)₂ from the Materials Project, solid SrB₂O₄ (structure by analogy), solid YBO₃ (structure by analogy) and solid SrF₂ from the Materials Project. Where the energy is below zero, the defect would form until it had moved the Fermi level.", "At a charge of 0 the defect can capture a hole from the valence-band top, which frees 2.91 eV. Its luminescence isn't settled, since its levels aren't, so these numbers are only for information. The atoms then move, by 3.5 amu^½ Å in mass-weighted distance, and give 1.64 eV to phonons, so the emission peaks at 1.27 eV. Of that relaxation, 0.24 eV is the correction for the cell's size, mostly for the ions' polarisation beyond it. The motion and its forces are only those within the cell. By the forces that set off that motion, the phonons' mean energy is 57 meV, and so the Huang–Rhys factor is 29. That makes the band 0.72 eV wide at half its height in the cold, and 0.80 eV at 300 K. The two states' parabolas cross 0.25 eV up, which is the classical barrier to capture without light. Any error in HSE06's gap passes into these energies.", "At a charge of 0 and −1 at least one starting structure didn't settle, or rearranged the whole cell, and is left out."], "on_the_method": {"known_error": "Twenty donors' levels were 0.15 eV from measured ones on average, but the seven deeper than 0.1 eV were 0.4 off and the worst 1.4; formation energies were 0.5 eV off for Schottky and Frenkel pairs, nearly all in halides, and a like calculation of neutral oxygen vacancies was 0.8 eV off."}}, "run_times": {"this_property": ["Our DFT code, r²SCAN single point (32 atoms, 3×3×3 k-mesh): 12 s on 4 vCPUs (AMD EPYC).", "Our DFT code, HSE06 single point with band energies (32 atoms, 3×3×3 k-mesh, bands at 2 k-points): 1.7 min on 16 vCPUs (AMD EPYC).", "Our DFT code, r²SCAN single point with band energies (32 atoms, 4×4×4 k-mesh, bands at 4 k-points): 8 s on 16 vCPUs (AMD EPYC).", "Our DFT code, r²SCAN DFPT Γ-point phonons, permittivity and Born charges with their ground state (32 atoms, 54 k-points, further k-points of its own for the field's response): 95 s on 16 vCPUs (AMD EPYC).", "pydefect, finite-size charge corrections, 12 runs: 2 to 4 s each on 4 vCPUs, summing to 29 s.", "Its runs, timed or not, include those on the perfect crystal, and any on an element, but not those behind its hull of competing phases."]}}